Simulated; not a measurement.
{"formula": "In2Si2O7", "space_group": "C2/m", "property": "point defect", "of": {"defect": "F on O's site", "site": ["O", "4i", 0.3897, 0, 0.7171]}, "method": {"name": "HSE06 supercell at one k-point, with the atoms held where r²SCAN left them after a search in PBEsol, and corrected for its size", "program": "VASP 6.6.1, with our DFT code for the band gap and the permittivities, and pydefect 0.10.1 for the correction", "known_error": "Twenty donors' levels were 0.13 eV from measured ones on average, but the eight deeper than 0.1 eV were 0.3 off and the worst 1.2."}, "notes": ["Only the nearest neighbours are listed, so longer bonds may be left out.", "The remaining notes are on the crystal's structure and ground state.", "The gap in r²SCAN is typically 20 to 30% too narrow, by our tests."], "caution": "Some of these results are doubtful; see the notes after them.", "values": {"host_band_gap_eV": 4.71, "stable_charges": [1, 0], "further_charges_may_be_stable": true, "transition_levels": [{"charges": "+1/0", "above_valence_band_eV": null, "below_conduction_band_eV": null}]}, "structure": {"cell": {"a": 6.65, "b": 8.634, "c": 4.711, "beta": 102.82}, "sites": [["In", "4g", 0, 0.3078, 0], ["Si", "4i", 0.2201, 0, 0.4101], ["O", "2c", 0, 0, 0.5], ["O", "4i", 0.3897, 0, 0.7171], ["O", "8j", 0.2348, 0.1557, 0.2186]], "relaxed_in": "r²SCAN", "starting_structure": "a measured one from the Crystallography Open Database"}, "ground_state": {"method": "r²SCAN", "program": "our DFT code", "energy_above_hull_meV_per_atom": 0, "magnetic_order": "none"}, "notes_on_the_results": {"notes": ["Charges from +1 to −1 were calculated, in a supercell of 88 atoms whose images lie 10.3 Å apart. There, at one mean-value k-point, away from Γ, VASP relaxed ten defect structures with PBEsol, and then, with r²SCAN, the best at each charge that the defect held. A relaxation stops, often at its first step in the second functional, once it is predicted to gain under 4 meV more in the first or 8 meV in the second, and that gain is counted. One that runs out of steps may have up to 50 meV left. The size correction (after Kumagai and Oba) uses a static permittivity of 7.6 to 10.3 by axis. Of three sites it is on the one that is lowest at a charge of +1, by 0.06 and 0.47 eV in PBEsol. Its other charges were started only there, and on another site its levels may differ.", "VASP then ran HSE06 on two of the defect's structures and on the perfect cell, with the atoms held. Those are the states that were stable in r²SCAN or might become so, and the hybrid hasn't tested any other charge. The valence-band top is the perfect cell's highest level, moved by r²SCAN's step from its k-point to the true top, and the gap of 4.7 eV is HSE06's by our DFT code.", "As the Fermi level rises through the gap, the defect's charge goes from +1 to 0. (+1/0) isn't settled: at a charge of 0, the study in r²SCAN, with self-interaction taken out, traps its electron, and the hybrid binds it less than that study does, and by under 0.6 eV if at all, on a structure from that study. It isn't known whether the defect can turn negative.", "Counting from the valence-band top, the study from r²SCAN's energies, in the same gap, has (+1/0) at 4.40 eV. That study's energy at a charge of 0 isn't plain r²SCAN's, whose self-interaction tends to spread a carrier. The trapped electron's energy is taken from its orbital, as calculated in the same structure without that carrier. Not all of that study's levels are settled.", "At a charge of +1, it has 1 Si at 1.68 Å, where O had 1 Si at 1.62 Å and 2 In at 2.15 Å (of which 2 In are now 2.38 Å away).", "With self-interaction taken out, the study in r²SCAN traps an electron 0.32 eV from the conduction-band bottom, at a charge of 0. Methods can differ by half an eV or more on such a carrier, even on one structure.", "At a charge of −1 the extra electrons spread widely from each of the search's usual starting structures that settled in PBEsol, whose conduction band lies too low. So three distorted starting structures were relaxed again at a k-point where that band lies 0.85 eV higher. The lowest structure that kept those electrons localised was relaxed in r²SCAN at the usual k-point, and kept them there too.", "These further numbers aren't settled. A state at a charge of 0 isn't counted, since a carrier is bound less than in r²SCAN with its self-interaction taken out. If it is counted, then by HSE06's own states, at +1 and 0, (+1/0) lies 0.30 eV inside the conduction band.", "No starting structure put a second electron into the first one's distortion, so a state with two may lie lower than any here, which would deepen its level or add one.", "HSE06 often makes so wide a gap too narrow, by a few tenths of an eV or, in the widest, by over 2 eV, so levels may lie further from one edge or both than is given, and one just inside the true gap may be missed."]}, "run_times": {"this_property": ["Our DFT code, r²SCAN single point (11 atoms, 80 k-points): 7 s on 4 vCPUs (AMD EPYC).", "Our DFT code, HSE06 single point with band energies (11 atoms, 48 k-points, bands at 3 k-points): 27 s on 16 vCPUs (AMD EPYC).", "Our DFT code, r²SCAN single point with band energies (11 atoms, 144 k-points, bands at 4 k-points): 11 s on 4 vCPUs (AMD EPYC).", "Our DFT code, r²SCAN DFPT Γ-point phonons, permittivity and Born charges with their ground state (11 atoms, 80 k-points, further k-points of its own for the field's response): 21 s on 16 vCPUs (AMD EPYC).", "pydefect, finite-size charge corrections, 14 runs: 2 to 3 s each on 4 vCPUs, summing to 35 s.", "Its runs, timed or not, include those on the perfect crystal, and the semilocal search for the defect's structures."]}}